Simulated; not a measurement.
{"formula": "Cs2LiRuBr6", "space_group": "P-3m1", "property": "magnetic ordering temperature, exchange couplings and magnons", "method": {"name": "r²SCAN+rVV10 fit to collinear orders' energies, with a classical Monte Carlo", "program": "The DFT code and UppASD 6.0.2", "known_error": "On insulators in our tests, it came within a quarter of the measured ordering temperature for 8 of 17, and was mostly too high."}, "notes": ["These values belong to the calculated collinear order, which may well not be the real one, and another order would have others.", "The couplings are from the energies of collinear orders, with the relaxed crystal held. 10 runs were made, in cells of up to 40 atoms. The k-meshes have 16 to 36 points. The order's distortion, which is averaged out of the structure, is left out of these runs too. It lowers the calculated order, so the model can understate that order's stability and its ordering temperature.", "The Curie–Weiss temperature is much rougher than an ordering temperature, and can have the wrong sign where couplings compete.", "With the same couplings, quantum spins S would have mean-field and Curie–Weiss temperatures (S + 1)/S times as large as these classical ones.", "The remaining notes are on the crystal's structure and ground state.", "Without a U, the gap in r²SCAN+rVV10 of a compound with moments on an open d shell can be several times too narrow.", "r²SCAN+rVV10 can choose the wrong magnetic order, or give one to a crystal that really has none."], "caution": "Some of these results are doubtful; see the notes after them.", "structure": {"cell": {"a": 7.448, "c": 6.297}, "sites": [["Cs", "2d", "1/3", "2/3", 0.25], ["Li", "1a", 0, 0, 0], ["Ru", "1b", 0, 0, 0.5], ["Br", "6i", 0.1602, 0.8398, 0.7317]], "relaxed_in": "r²SCAN+rVV10", "starting_structure": "a calculated one, made by putting other elements into a structure from the Materials Project or the Crystallography Open Database and relaxing it with the learned potential PET-OMat"}, "values": {"neel_temperature_K": null}, "ground_state": {"method": "r²SCAN+rVV10", "program": "dft", "energy_above_hull_meV_per_atom": 0, "magnetic_order": "antiferromagnetic", "kind_of_order_is_decided_in_this_method": false}, "notes_on_the_results": {"notes": ["Those differ slightly, which adds to the error of any difference between the runs, and can by itself fail a check.", "The fit is too poor for any of the figures below to be given as a value. Such a misfit comes from couplings of more than two spins, from orbitals that are filled differently in different orders, or from longer couplings than could be fitted.", "They are fitted to E = −Σ J e·e over pairs of unit vectors, so a positive J favours parallel spins. There are 2 couplings, out to 7.4 Å, which take in those of longer bonds. Of the couplings, 1 is too small to tell from none, and taken as none. The fit misses the energies by 5.3 meV per spin, where those energies span 9.5 meV per spin. The spins are Ru 1.0 μB, by the orders' net moments.", "The chief couplings in meV, each with the first atom's number of such neighbours and how their spins lie: Ru–Ru −0.06 (6 at 7.45 Å, 67% opposed).", "All of one atom's couplings add up to: Ru +0.12 meV. In such a sum each counts as positive where it favours this order. In the model, parallel spins lie 0.24 meV per spin above this order, with the structure held.", "Cooled in UppASD, the model ends in a spiral or canted state, 0.03 meV per spin below this order. That gain is 33.3% of the cooled state's energy. In that state the Ru–Ru pairs at 7.45 Å that are parallel in this order have a mean cosine of −0.50, and the Ru–Ru pairs at 7.45 Å that are opposed in this order have a mean cosine of −0.50. The gain is under twice what the fit misses its own energies by, so it doesn't show which state is really lower.", "In a classical Monte Carlo (UppASD) the cooled state orders at 0.22 K, against 0.71 K in mean field. That state isn't the collinear order that was calculated. In one direction its order has next to no stiffness, since its layers or chains are hardly coupled or since couplings cancel, and a lone layer or chain of such spins never quite orders. So the Monte Carlo's figure is only an estimate: the temperature at which the order spreads across the finite sample that was simulated, or across one of its layers. Whether and where the real crystal orders would depend on its anisotropy and on quantum fluctuations, which are left out. The Curie–Weiss temperature is −1.4 K for these classical spins.", "The remaining notes are on the crystal's structure and ground state.", "The magnetic order is undecided, since the lowest states are too close to rank with confidence.", "In its magnetic order, a distortion shifts atoms by up to 0.02 Å, which is averaged out in the structure that is given.", "The ground state leaves out spin–orbit coupling, which is strong on Ru, and can change or remove the moments, and with them the order and any gap."]}, "run_times": {"this_property": ["r²SCAN+rVV10 single point, 8 runs (spin-polarised): from 7 s (20 atoms, 36 k-points) to 65 s (40 atoms, 18 k-points) on 16 vCPUs, summing to 3.4 min.", "r²SCAN+rVV10 single point, 2 runs (20 atoms, 36 k-points, spin-polarised): 40 to 41 s each on 16 vCPUs (Intel Xeon).", "UppASD, classical Heisenberg Monte Carlo temperature scan with the model's ground state (2 spins and 6 couplings per cell, supercells of some thousands of spins): 69 s on 16 vCPUs (AMD EPYC).", "Together these used 94 vCPU-minutes."]}}